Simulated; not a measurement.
{"formula": "MgBe2F6", "space_group": "C2/c", "property": "Bader charges", "method": {"name": "r²SCAN, with Bader's analysis of the density", "program": "our DFT code", "known_error": "In our tests on over 100 crystals, our DFT code's and VASP's mean charges of an element differed by 0.01 e in the median, and by about 0.3 e at most, in perchlorates, where our DFT code's match a calculation with all the electrons."}, "notes": ["A Bader charge is not an oxidation state: in a salt it's usually smaller, and in an alloy it also counts how the atoms share the space.", "Our own script averages the atoms' charges, and gives any maximum of the density on a bond between two like atoms of a non-metal or metalloid to those atoms.", "The remaining notes are on the crystal's structure and ground state.", "The gap of a halide in r²SCAN is typically 25 to 35% too narrow, by our tests."], "values": {"mean_charges_e": {"Mg": 1.8, "Be": 1.79, "F": -0.9}, "mean_basin_volumes_Å3": {"Mg": 4.5, "Be": 1.3, "F": 14.8}}, "structure": {"cell": {"a": 9.374, "b": 8.615, "c": 5.141, "beta": 109.32}, "sites": [["Mg", "4e", 0, 0.1052, 0.25], ["Be", "8f", 0.1987, 0.416, 0.2363], ["F", "8f", 0.1211, 0.0698, 0.6479], ["F", "8f", 0.145, 0.2489, 0.2015], ["F", "8f", 0.1447, 0.4965, 0.4582]], "relaxed_in": "r²SCAN", "starting_structure": "a calculated one from the Alexandria database"}, "ground_state": {"method": "r²SCAN", "program": "our DFT code", "energy_above_hull_meV_per_atom": 12, "magnetic_order": "none"}, "notes_on_the_results": {"notes": ["The basins leave out 2% of the cell, where the density is under 0.001 electrons per bohr³."]}, "run_times": {"this_property": ["Our DFT code, r²SCAN single point with Bader charges (18 atoms, 196 k-points): 10 s on 16 vCPUs (Intel Xeon)."]}}